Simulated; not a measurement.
{"series": "The intrinsic stacking fault on (1 1 1) in zinc-blende Cd(1−x)Mg(x)Te", "what_changes": "the composition", "about": "These values are gathered from the members' own records, and the series may have further members that aren't given here. A pair of members is compared in the methods that have both. The methods disagree on it if two put it in opposite orders, each by more than any stated margin, and it's otherwise too close to tell if one is within that margin. Signs are counted likewise. A percentage is null where the mean size is within the margin. Agreement between methods doesn't show that they're right.", "quantities": [{"quantity": "the fault's energy, in mJ/m²", "methods_and_checks": ["r²SCAN relaxed a member in our DFT code, with plane waves and PAW, and any other functional is a single point on that structure, scaled to its own volume but for HSE06 and TASK. The changes from the pure host missed their check against six measured alloys, of Cu, Ag, Ni and Ge. All fell, as measured, but five fell too far, and the median error was 91% (19 mJ/m²). In Cu that can take the energy below zero, where the measured ones stay positive. The one semiconductor was GeSi, whose measured change is within its own error. Real alloys needn't be random."], "members": [{"member": "x = 0", "r2SCAN": 9.0, "HSE06": 9.0, "PBEsol": 11.3, "r2SCAN in VASP": 9.3}, {"member": "x = 0.25", "note": "Its 3 quasirandom cells span 0.0 mJ/m².", "r2SCAN": 6.2, "HSE06": 6.0, "PBEsol": 7.1}, {"member": "x = 0.5", "note": "Its 3 quasirandom cells span 0.0 mJ/m².", "r2SCAN": 3.3, "HSE06": 2.9, "PBEsol": 3.1}], "agreement": {"margin": 3.0, "all methods": {"on_each_member's_sign": {"agree": 2, "disagree": 0, "too_close_to_tell": 1}, "on_each_pair's_order": {"agree": 1, "disagree": 0, "too_close_to_tell": 2}}, "HSE06 against r2SCAN": {"on_each_member's_sign": {"agree": 2, "disagree": 0, "too_close_to_tell": 1}, "on_each_pair's_order": {"agree": 1, "disagree": 0, "too_close_to_tell": 2}, "mean_difference": -0.2, "mean_absolute_difference_as_percent_of_the_mean_size": 3.2, "mean_absolute_difference_in_changes_between_members_as_percent_of_their_mean_size": 7.0}, "PBEsol against r2SCAN": {"on_each_member's_sign": {"agree": 3, "disagree": 0}, "on_each_pair's_order": {"agree": 1, "disagree": 0, "too_close_to_tell": 2}, "mean_difference": 1.0, "mean_absolute_difference_as_percent_of_the_mean_size": 18.4, "mean_absolute_difference_in_changes_between_members_as_percent_of_their_mean_size": 43.9}}}]}